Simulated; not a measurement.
{"formula": "La3Mg2Ag3", "space_group": "P6_3/mcm", "property": "plasma frequency and Fermi velocity", "method": {"name": "r²SCAN", "program": "The DFT code and BoltzTraP2 26.3.1", "known_error": "In our tests on 28 metals, its plasma frequencies missed the measured ones by 13% in the median and were mostly too high, most of all in the magnets Fe and FeSn, at 1.7 and 2.6 times the measured."}, "notes": ["BoltzTraP2 interpolated the bands from 768 irreducible k-points. The sums over the Fermi surface are at 300 K, without spin–orbit coupling. The plasma frequency is Drude's, unscreened. All electrons are taken to have one mean free path λ, which isn't calculated. Correlations that make electrons heavier are left out."], "values": {"plasma_frequency_eV": 2.51, "rms_fermi_velocity_1e5_m_per_s": 2.8, "resistivity_times_mean_free_path_1e-16_ohm_m2": 24.0, "lowest_plasma_frequency_eV": 2.12, "highest_plasma_frequency_eV": 3.14, "resistivity_times_mean_free_path_along_best_axis_1e-16_ohm_m2": 16.9, "resistivity_times_mean_free_path_along_worst_axis_1e-16_ohm_m2": 30.3}, "structure": {"cell": {"a": 8.996, "c": 6.064}, "sites": [["La", "6g", 0.2629, 0, 0.25], ["Mg", "4d", "1/3", "2/3", 0], ["Ag", "6g", 0.5979, 0, 0.25]], "relaxed_in": "r²SCAN", "starting_structure": "a calculated one from the Alexandria database"}, "ground_state": {"method": "r²SCAN", "program": "dft", "energy_above_hull_meV_per_atom": 29, "magnetic_order": "none"}, "notes_on_the_results": {"notes": ["The plasma frequency is 2.12 eV in the ab plane and 3.14 along c, with a root mean square of 2.51. On their own k-mesh, these sums have 0.81 states per eV and atom at the Fermi level.", "The resistivity times λ is 30.3 × 10⁻¹⁶ Ω m² in the ab plane and 16.9 along c, with a harmonic mean of 24.0."]}, "run_times": {"this_property": ["r²SCAN single point with band energies, 9 runs (16 atoms, 175 k-points): from 15 s (bands at 30 k-points) to 56 s (bands at 768 k-points) on 16 vCPUs, summing to 4.9 min.", "BoltzTraP2, band interpolation and Boltzmann transport, 5 runs (16 atoms, 8 bands): from 4 s (30 irreducible k-points) to 13 s (768 irreducible k-points) on 4 vCPUs (AMD EPYC), summing to 31 s.", "Together these used 80 vCPU-minutes."]}}